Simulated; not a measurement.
{"molecule": "ScHEt2", "what": "How diethylhydridoscandium ionises, takes up an electron and breaks into ions, in the gas", "formula": "C4H11Sc", "ligands": {"Et": "ethyl"}, "about": "Each species is calculated as one molecule in vacuum, in its lowest form found. Molecules are chosen to fill series, and some have never been made.", "note": "ScHEt2 has 2 further Sc–C contacts at a bonding distance (2.55 Å) and 2 further Sc–H contacts at a bonding distance (2.23 Å).", "series": ["The ions of MHEt2, in the gas", "The ions of ScEt2X, in the gas", "The ions of ScHX2, in the gas", "The ions of ScH₃₋ₙEtₙ, in the gas", "Ions by the loss of H from MHEt2, in the gas", "Ions by the loss of X from ScEt2X, in the gas", "Ions by the loss of H from ScHX2, in the gas", "Ions by the loss of Et from MHEt2, in the gas", "Ions by the loss of Et from ScEt2X, in the gas", "Ions by the loss of X from ScHX2, in the gas"], "method": {"program": "PySCF 2.15.1, with density fitting. Our own code converges most of its orbitals, by direct minimisation, moves the atoms, and does some of its sums in a faster order.", "structures": "Relaxed in ωB97X-D3(BJ) and def2-TZVP (def2-SVP on C and H past 12 atoms), with core potentials beyond Kr, and with diffuse s and p functions for an anion. Differences of its forces gave the harmonic vibrations. Hirshfeld's charges and spins rest on spherical, spin-restricted Hartree–Fock atoms in their ground configurations, with fractional fillings.", "search": "A neutral's shapes, conformers and spins were searched with the learned potential OrbMol-v2, and then with DFT. Each ion was relaxed in its likely spins, first in def2-SVP, from the neutral's structure, from forms that the potential proposed and, with up to 8 atoms, from stretched and bent ones. It's the lowest form that any start reached, even if its bonds changed. Other isomers weren't searched for, and may lie lower.", "energies": "Differences of single points on those structures, with all electrons and scalar relativity (X2C), in x2c-TZVPPall with diffuse s, p and d functions (on H, x2c-TZVPall with a diffuse s). Each electronic state is the lowest found in ωB97X-D3(BJ), and the other methods start from it. Open shells are unrestricted, and so is a singlet where that was found to lower it. The main method is ωB97M-V, whose VV10 term is added after convergence, and B2GP-PLYP is a double hybrid. Each species has the spin that is lowest in ωB97M-V, unless all three other functionals put another lower. PBE0, and r²SCAN more so, tend to spread a hole or an extra electron too widely, which makes such ions too stable. An anion counts only if it holds its electron, in ωB97M-V and at its own structure, since the energy of one that doesn't depends on the basis.", "CCSD(T)": "On BHandHLYP's determinant of the same state, in x2c-QZVPPall with diffuse s to f functions (on H, x2c-TZVPPall with diffuse s and p). The empty orbitals are cut to the natural ones with fillings over about 10⁻⁴, and MP2 adds the rest. The valence is correlated, with the outer core of groups 1 to 12 and the filled d shell of groups 13 and 14. It isn't extrapolated to a complete basis.", "shared_terms": "Every method's value includes the same spin–orbit shift, from two-component X2C with Boettger's screening, in a split-valence basis, with 30% exact and 70% non-collinear Slater exchange, whose spin part is scaled where a transition metal's spin would otherwise change. In tests that scaling itself lowered a state by up to 0.14 eV (2% of an ionisation energy), and which states had it isn't recorded. The shift can also miss much of a degenerate level's lowering, which matters most in small radicals of heavy metals. Adiabatic values and thresholds are for 0 K, with the same unscaled zero-point energies. Vertical ones have none. An affinity is positive where the anion lies below the neutral.", "neutrals_whose_search_was_refined_in_PBE0-D3(BJ)_in_dft": ["ScHEt2", "ScEt2", "C2H5"]}, "checks_against_measurements": ["On 24 measured vertical ionisation energies of transition metals' compounds (d⁰ and d¹⁰ halides and oxides, metallocenes and two carbonyls), ωB97M-V is off by a mean of 0.22 eV (2.3%), which passes the limit of 5% that was set beforehand, as do its trends. It had no case like this one, so this counts as unchecked.", "On 23 measured adiabatic ionisation energies of transition metals' compounds (small oxides, carbonyls, Cp compounds and three monofluorides), ωB97M-V is off by a mean of 0.22 eV (2.9%), which passes the limit of 5% that was set beforehand, as do its trends. It had no case like this one, so this counts as unchecked.", "On 36 measured adiabatic electron affinities of transition metals' compounds (mostly oxides and carbonyls, with only two halides), ωB97M-V is off by a mean of 0.20 eV (9.8%), which passes the limit of 12% that was set beforehand, as do its trends. It had no case like this one, so this counts as unchecked.", "On 14 measured vertical detachment energies (two thirds of them of metal halides' closed-shell anions), ωB97M-V is off by a mean of 0.13 eV (2.7%), but that is too few to judge. It gave no value for 1 more. Its mean signed error is -2.0%, and its largest is 0.22 eV. Its differences between related molecules are 17% off, and 5 of the 5 that are clearly not zero have the right sign. The other methods' mean errors are PBE0-D3(BJ) 11.1% on 14, r²SCAN-D4 15.0% on 14, B2GP-PLYP-D3(BJ) 5.4% on 14, CCSD(T) 1.2% on 14.", "On 16 measured thresholds of dissociative ionisation (of halomethanes, three hydrides and three carbonyls), ωB97M-V is off by a mean of 0.25 eV (2.1%), which passes the limit of 3% that was set beforehand, as do its trends. It had no case like this one, so this counts as unchecked.", "Vertical affinities and the other thresholds have no check of their own."], "check_of_the_search": "120 of these molecules, of up to 25 atoms, were drawn at random and calculated again from other starts, with twice the search. Of 63 main-group ones, 59 kept their ionisation energies and adiabatic affinity within 0.05 eV (about 0.5% of an ionisation energy), and in 1 a value changed by over 0.2 eV or only one search found the ion. Of 57 with a transition metal, 54 kept their ionisation energies and adiabatic affinity within 0.05 eV (about 0.5% of an ionisation energy), and in none a value changed by over 0.2 eV or only one search found the ion.", "check_in_a_second_code": "Psi4 1.11 repeated ωB97M-V's single points for 56 small molecules drawn at random, from its own first guess and with no search for the electronic state. Of 99 adiabatic ionisation energies and affinities, 88 agree within 0.02 eV (about 0.2% of an ionisation energy, or 1% of an affinity), and 9 differ by over 0.1 eV. In 8 of those Psi4's total energies are the higher, as they would be if it stopped in a higher state. The median difference is 0.3 meV. ", "doubts": ["Some of these results are doubtful; see the notes after them."], "ionisation": {"vertical_ionisation_energy": {"eV": {"ωB97M-V": 8.43, "PBE0-D3(BJ)": 8.11, "r²SCAN-D4": 7.96, "B2GP-PLYP-D3(BJ)": 8.29, "CCSD(T)": 8.44}, "agreement": "They agree on its sign, and span 0.48 eV (6% of ωB97M-V's).", "of_which_eV": {"spin–orbit": 0.0}}, "adiabatic_ionisation_energy": {"eV": {"ωB97M-V": 7.59, "PBE0-D3(BJ)": 7.43, "r²SCAN-D4": 7.32, "B2GP-PLYP-D3(BJ)": 7.52, "CCSD(T)": 7.64}, "agreement": "They agree on its sign, and span 0.32 eV (4% of ωB97M-V's).", "of_which_eV": {"zero-point": -0.01, "spin–orbit": 0.0}}, "the_ion's_relaxation_from_the_neutral's_structure_in_ωB97M-V_eV": -0.83, "the_orbital_that_is_emptied_in_ωB97M-V": {"percent_on": {"C 2p": 66, "Sc 3d": 17, "H 1s": 7, "C 2s": 4, "beyond the free atoms' filled and partly filled shells": 5}, "rms_radius_Å": 2.0, "without_that_electron_it_is_a": "doublet"}}, "attachment": {"adiabatic_electron_affinity": {"the_ion_is": "rearranged", "eV": {"ωB97M-V": 0.35, "PBE0-D3(BJ)": 0.48, "r²SCAN-D4": 0.48, "B2GP-PLYP-D3(BJ)": 0.44, "CCSD(T)": 0.48}, "agreement": "They agree on its sign, and span 0.13 eV (37% of ωB97M-V's).", "of_which_eV": {"zero-point": 0.05, "spin–orbit": 0.0}}, "anion's_vertical_detachment_energy": {"the_ion_is": "rearranged", "eV": {"ωB97M-V": 0.71, "PBE0-D3(BJ)": 0.82, "r²SCAN-D4": 0.86, "B2GP-PLYP-D3(BJ)": 0.79, "CCSD(T)": 0.86}, "agreement": "They agree on its sign, and span 0.15 eV (21% of ωB97M-V's).", "of_which_eV": {"spin–orbit": 0.0}}, "the_extra_electron's_orbital_in_the_relaxed_anion_in_ωB97M-V": {"percent_on": {"Sc 3d": 39, "Sc 4s": 29, "beyond the free atoms' filled and partly filled shells": 26}, "rms_radius_Å": 2.2, "without_that_electron_it_is_a": "singlet"}, "notes": ["At the neutral's structure, ScHEt2⁻ isn't bound in these calculations, so no vertical affinity is given.", "ScHEt2⁻ has 2 stretched or broken Sc–H bonds (3.26, 3.32 Å).", "A spectrum is unlikely to show the adiabatic value, since that form is so unlike the neutral, and a barrier may lie between them."]}, "breaking": {"a_threshold_is": "The least energy that an electron has to bring, for two parts at rest in their lowest forms. An ion can appear later than that, since no barrier or rate of breaking is calculated, and attachment happens only at the molecule's resonances, which aren't calculated either. A negative threshold means that the step gives out energy. To break a bond into neutrals or an ion pair, an electron usually has to excite the molecule first, which can take several eV more than the energy given. Only the breaks that are listed were calculated, and another, such as one within a ligand or the loss of H2 or HX, may need less.", "breaks": [{"parts": [{"species": "ScEt2", "name": "diethylscandium", "spins": {"ScEt2": "doublet", "ScEt2⁺": "singlet", "ScEt2⁻": "singlet"}, "in_ωB97M-V_eV": {"adiabatic ionisation energy, to ScEt2⁺ (rearranged)": 5.25, "adiabatic electron affinity": 0.75}, "notes": ["ScEt2⁺ has 2 new Sc–C contacts at a bonding distance (2.35 Å).", "In the search's def2-SVP, the lowest form with the neutral's bonds is a singlet 0.7 eV higher, which may not be a minimum."]}, {"species": "H", "name": "hydrogen atom", "spins": {"H": "doublet", "H⁺": "singlet", "H⁻": "singlet"}, "in_ωB97M-V_eV": {"adiabatic ionisation energy": 13.45, "adiabatic electron affinity": 0.76}}], "thresholds": [{"bond dissociation energy at 0 K": "ScHEt2 → ScEt2 + H", "eV": {"ωB97M-V": 3.29, "PBE0-D3(BJ)": 3.08, "r²SCAN-D4": 3.2, "B2GP-PLYP-D3(BJ)": 3.19, "CCSD(T)": 3.35}, "agreement": "They agree on its sign, and span 0.27 eV (8% of ωB97M-V's).", "of_which_eV": {"zero-point": -0.14, "spin–orbit": 0.0}}, {"dissociative ionisation": "e⁻ + ScHEt2 → ScEt2⁺ (rearranged) + H + 2 e⁻", "eV": {"ωB97M-V": 8.54, "PBE0-D3(BJ)": 8.35, "r²SCAN-D4": 8.35, "B2GP-PLYP-D3(BJ)": 8.47, "CCSD(T)": 8.6}, "agreement": "They agree on its sign, and span 0.25 eV (3% of ωB97M-V's).", "of_which_eV": {"zero-point": -0.12, "spin–orbit": 0.0}, "dissociation_energy_of_ScHEt2⁺_into_these_in_ωB97M-V_eV": 0.95}, {"dissociative ionisation": "e⁻ + ScHEt2 → ScEt2 + H⁺ + 2 e⁻", "eV": {"ωB97M-V": 16.74, "PBE0-D3(BJ)": 16.72, "r²SCAN-D4": 16.81, "B2GP-PLYP-D3(BJ)": 16.77, "CCSD(T)": 16.95}, "agreement": "They agree on its sign, and span 0.23 eV (1% of ωB97M-V's).", "of_which_eV": {"zero-point": -0.14, "spin–orbit": 0.0}, "dissociation_energy_of_ScHEt2⁺_into_these_in_ωB97M-V_eV": 9.16}, {"dissociative attachment": "e⁻ + ScHEt2 → ScEt2⁻ + H", "eV": {"ωB97M-V": 2.54, "PBE0-D3(BJ)": 2.42, "r²SCAN-D4": 2.47, "B2GP-PLYP-D3(BJ)": 2.41, "CCSD(T)": 2.39}, "agreement": "They agree on its sign, and span 0.15 eV (6% of ωB97M-V's).", "of_which_eV": {"zero-point": -0.18, "spin–orbit": 0.0}, "dissociation_energy_of_ScHEt2⁻_into_these_in_ωB97M-V_eV": 2.89}, {"dissociative attachment": "e⁻ + ScHEt2 → ScEt2 + H⁻", "eV": {"ωB97M-V": 2.53, "PBE0-D3(BJ)": 2.5, "r²SCAN-D4": 2.52, "B2GP-PLYP-D3(BJ)": 2.68, "CCSD(T)": 2.63}, "agreement": "They agree on its sign, and span 0.18 eV (7% of ωB97M-V's).", "of_which_eV": {"zero-point": -0.14, "spin–orbit": 0.0}, "dissociation_energy_of_ScHEt2⁻_into_these_in_ωB97M-V_eV": 2.88}, {"ion pair": "e⁻ + ScHEt2 → ScEt2⁺ (rearranged) + H⁻ + e⁻", "eV": {"ωB97M-V": 7.78, "PBE0-D3(BJ)": 7.76, "r²SCAN-D4": 7.67, "B2GP-PLYP-D3(BJ)": 7.96, "CCSD(T)": 7.88}, "agreement": "They agree on its sign, and span 0.29 eV (4% of ωB97M-V's).", "of_which_eV": {"zero-point": -0.12, "spin–orbit": 0.0}}]}, {"parts": [{"species": "ScHEt", "name": "ethylhydridoscandium", "spins": {"ScHEt": "doublet", "ScHEt⁺": "singlet", "ScHEt⁻": "singlet"}, "in_ωB97M-V_eV": {"adiabatic ionisation energy": 5.86, "adiabatic electron affinity": 0.65}, "notes": ["ScHEt has 1 further Sc–C contact at a bonding distance (2.48 Å)."]}, {"species": "C2H5", "name": "ethyl radical", "spins": {"C2H5": "doublet", "C2H5⁺": "singlet", "C2H5⁻": "singlet"}, "in_ωB97M-V_eV": {"adiabatic ionisation energy": 7.99, "adiabatic electron affinity": -0.24}}], "thresholds": [{"bond dissociation energy at 0 K": "ScHEt2 → ScHEt + C2H5", "eV": {"ωB97M-V": 2.86, "PBE0-D3(BJ)": 2.76, "r²SCAN-D4": 2.69, "B2GP-PLYP-D3(BJ)": 2.87, "CCSD(T)": 3.03}, "agreement": "They agree on its sign, and span 0.34 eV (12% of ωB97M-V's).", "of_which_eV": {"zero-point": -0.13, "spin–orbit": 0.0}}, {"dissociative ionisation": "e⁻ + ScHEt2 → ScHEt⁺ + C2H5 + 2 e⁻", "eV": {"ωB97M-V": 8.72, "PBE0-D3(BJ)": 8.63, "r²SCAN-D4": 8.53, "B2GP-PLYP-D3(BJ)": 8.76, "CCSD(T)": 8.91}, "agreement": "They agree on its sign, and span 0.38 eV (4% of ωB97M-V's).", "of_which_eV": {"zero-point": -0.08, "spin–orbit": 0.0}, "dissociation_energy_of_ScHEt2⁺_into_these_in_ωB97M-V_eV": 1.13}, {"dissociative ionisation": "e⁻ + ScHEt2 → ScHEt + C2H5⁺ + 2 e⁻", "eV": {"ωB97M-V": 10.86, "PBE0-D3(BJ)": 10.92, "r²SCAN-D4": 10.98, "B2GP-PLYP-D3(BJ)": 10.96, "CCSD(T)": 11.12}, "agreement": "They agree on its sign, and span 0.26 eV (2% of ωB97M-V's).", "of_which_eV": {"zero-point": -0.09, "spin–orbit": 0.0}, "dissociation_energy_of_ScHEt2⁺_into_these_in_ωB97M-V_eV": 3.27}, {"dissociative attachment": "e⁻ + ScHEt2 → ScHEt⁻ + C2H5", "eV": {"ωB97M-V": 2.21, "PBE0-D3(BJ)": 2.07, "r²SCAN-D4": 2.0, "B2GP-PLYP-D3(BJ)": 2.27, "CCSD(T)": 2.21}, "agreement": "They agree on its sign, and span 0.27 eV (12% of ωB97M-V's).", "of_which_eV": {"zero-point": -0.15, "spin–orbit": 0.0}, "dissociation_energy_of_ScHEt2⁻_into_these_in_ωB97M-V_eV": 2.57}, {"dissociative attachment": "e⁻ + ScHEt2 → ScHEt + C2H5⁻", "eV": {"ωB97M-V": 3.11, "PBE0-D3(BJ)": 3.15, "r²SCAN-D4": 3.13, "B2GP-PLYP-D3(BJ)": 3.21, "CCSD(T)": 3.25}, "agreement": "They agree on its sign, and span 0.14 eV (5% of ωB97M-V's).", "of_which_eV": {"zero-point": -0.17, "spin–orbit": 0.0}, "dissociation_energy_of_ScHEt2⁻_into_these_in_ωB97M-V_eV": 3.46}, {"ion pair": "e⁻ + ScHEt2 → ScHEt⁺ + C2H5⁻ + e⁻", "eV": {"ωB97M-V": 8.97, "PBE0-D3(BJ)": 9.02, "r²SCAN-D4": 8.97, "B2GP-PLYP-D3(BJ)": 9.1, "CCSD(T)": 9.14}, "agreement": "They agree on its sign, and span 0.17 eV (2% of ωB97M-V's).", "of_which_eV": {"zero-point": -0.12, "spin–orbit": 0.0}}]}], "notes": ["In ωB97M-V the lowest dissociative ionisation here is e⁻ + ScHEt2 → ScEt2⁺ (rearranged) + H + 2 e⁻, at 8.54 eV. It's the lowest in the other methods too.", "Of the thresholds given, the lowest whose ion keeps its own bonds is e⁻ + ScHEt2 → ScHEt⁺ + C2H5 + 2 e⁻, at 8.72 eV.", "In ωB97M-V the lowest dissociative attachment here is e⁻ + ScHEt2 → ScHEt⁻ + C2H5, at 2.21 eV. It's the lowest in the other methods too."]}, "structures": [{"species": "ScHEt2", "spin": "singlet", "in_ωB97X-D3(BJ)": {"parts": [{"part": "Sc", "count": 1, "Hirshfeld_charge_e": 0.55}, {"part": "H", "count": 1, "distances_Å": {"Sc–H": 1.861}, "Hirshfeld_charge_e": -0.26}, {"part": "Et", "count": 2, "distances_Å": {"Sc–C": 2.152}, "Hirshfeld_charge_e": -0.14}], "angles_degrees": {"C–Sc–C": [121], "C–Sc–H": [119]}, "zero_point_energy_eV": 3.563, "atoms_Å": "Sc 0.000 0.000 0.000; H -1.651 0.828 -0.231; C 0.332 -0.736 2.416; C 0.140 -1.733 1.268; H -0.114 0.284 2.208; H -0.161 -1.000 3.365; H 1.395 -0.543 2.635; H -0.815 -2.278 1.368; H 0.966 -2.457 1.206; C 1.903 1.691 -0.031; C 1.685 0.674 -1.156; H 0.959 1.938 0.543; H 2.615 1.333 0.730; H 2.233 2.693 -0.350; H 2.577 0.055 -1.332; H 1.397 1.174 -2.097"}}, {"species": "ScHEt2⁺", "spin": "doublet", "⟨S²⟩_in_ωB97M-V": 0.75, "starts_relaxed": {"by the learned potential": 26, "by DFT": 3}, "in_ωB97X-D3(BJ)": {"parts": [{"part": "Sc", "count": 1, "Hirshfeld_charge_e": 0.68, "Hirshfeld_spin": 0.14}, {"part": "H", "count": 1, "distances_Å": {"Sc–H": 1.777}, "Hirshfeld_charge_e": -0.19, "Hirshfeld_spin": 0.01}, {"part": "Et", "count": 1, "distances_Å": {"Sc–C": 2.508}, "Hirshfeld_charge_e": 0.44, "Hirshfeld_spin": 0.86}, {"part": "Et", "count": 1, "distances_Å": {"Sc–C": 2.067}, "Hirshfeld_charge_e": 0.07, "Hirshfeld_spin": 0.0}], "angles_degrees": {"C–Sc–C": [118], "C–Sc–H": [112, 120]}, "zero_point_energy_eV": 3.554, "atoms_Å": "Sc 0.000 0.000 0.000; H -1.122 1.257 -0.564; C -1.294 -2.027 -0.608; C -0.871 -2.205 0.818; H -0.441 -1.965 -1.320; H -1.858 -2.919 -0.945; H -1.996 -1.181 -0.765; H 0.001 -2.827 1.054; H -1.593 -2.027 1.626; C 2.118 1.006 0.070; C 1.778 0.013 -1.054; H 2.119 0.526 1.080; H 3.106 1.483 -0.007; H 1.404 1.866 0.102; H 2.458 -0.852 -1.075; H 1.752 0.507 -2.038"}}, {"species": "ScHEt2⁻", "spin": "doublet", "⟨S²⟩_in_ωB97M-V": 0.75, "starts_relaxed": {"by the learned potential": 26, "by DFT": 3}, "in_ωB97X-D3(BJ)": {"parts": [{"part": "Sc", "count": 1, "Hirshfeld_charge_e": 0.06, "Hirshfeld_spin": 0.92}, {"part": "H", "count": 1, "distances_Å": {"Sc–H": 1.92}, "Hirshfeld_charge_e": -0.29, "Hirshfeld_spin": 0.01}, {"part": "Et", "count": 2, "distances_Å": {"Sc–C": 2.239}, "Hirshfeld_charge_e": -0.38, "Hirshfeld_spin": 0.03}], "angles_degrees": {"C–Sc–C": [107], "C–Sc–H": [111]}, "zero_point_energy_eV": 3.516, "atoms_Å": "Sc 0.000 0.000 0.000; H -1.451 1.246 0.169; C 0.861 -0.481 2.992; C 0.192 -1.255 1.845; H 0.333 0.468 3.204; H 0.907 -1.032 3.955; H 1.900 -0.205 2.737; H -0.826 -1.580 2.150; H 0.755 -2.188 1.636; C 2.048 2.363 0.549; C 1.949 1.073 -0.281; H 1.230 3.064 0.304; H 1.958 2.155 1.632; H 2.997 2.924 0.416; H 2.782 0.386 -0.019; H 2.082 1.305 -1.359"}}], "notes_on_the_results": {"doubts": ["In the reference determinant of CCSD(T), ScEt2⁻ is a mixture of spins (⟨S²⟩ is 0.40, against 0.00 for a pure singlet), which makes CCSD(T) less sure.", "In ωB97M-V, ScHEt⁻ is a mixture of spins (⟨S²⟩ is 0.17, against 0.00 for a pure singlet), and no energy is corrected for that."]}, "run_times": ["ωB97X-D3(BJ) relaxations of a neutral species, with its vibrations, and its single points in four functionals and with spin–orbit coupling, and its ions at that structure, its Hartree–Fock orbitals and its dipole in small fields, in PySCF (16 atoms): 432 s on 8 vCPUs (Intel Xeon).", "CCSD(T) in a quadruple-zeta basis, in PySCF, 11 runs (15 to 16 atoms): 229 to 2,560 s each on 16 vCPUs (AMD EPYC, Intel Xeon).", "search over the ions' shapes, conformers and spins, with the learned potential OrbMol-v2, 4 runs (7 to 16 atoms): 39 to 95 s each on 4 vCPUs (AMD EPYC).", "ωB97X-D3(BJ) relaxations of a cation, with its vibrations, and its single points in four functionals and with spin–orbit coupling, in PySCF (16 atoms): 496 s on 8 vCPUs (AMD EPYC).", "ωB97X-D3(BJ) relaxations of an anion, with its vibrations, and its single points in four functionals and with spin–orbit coupling, in PySCF (16 atoms): 726 s on 8 vCPUs (AMD EPYC).", "ωB97X-D3(BJ) relaxations of a neutral species, with its vibrations, and its single points in four functionals and with spin–orbit coupling, and its ions at that structure, its Hartree–Fock orbitals and its dipole in small fields, in PySCF, 4 runs (1 to 15 atoms): 6 to 1,332 s each on 4 vCPUs (AMD EPYC).", "ωB97X-D3(BJ) relaxations of a cation, with its vibrations, and its single points in four functionals and with spin–orbit coupling, in PySCF, 4 runs (1 to 15 atoms): 4 to 507 s each on 4 vCPUs (AMD EPYC).", "ωB97X-D3(BJ) relaxations of an anion, with its vibrations, and its single points in four functionals and with spin–orbit coupling, in PySCF, 4 runs (1 to 15 atoms): 4 to 1,573 s each on 4 vCPUs (AMD EPYC, Intel Xeon).", "CCSD(T) in a quadruple-zeta basis, in PySCF, 6 runs (1 to 7 atoms): 4 to 39 s each on 4 vCPUs (AMD EPYC).", "search over shapes, conformers and spins, with the learned potential OrbMol-v2 (9 atoms): 26 s on 4 vCPUs (AMD EPYC).", "CCSD(T) in a quadruple-zeta basis, in PySCF, 3 runs (9 atoms): 55 to 492 s each on 8 vCPUs (AMD EPYC, Intel Xeon)."]}